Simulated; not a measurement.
{"formula": "TiCo2Ir", "space_group": "P4/mmm", "property": "magnetic ground state among collinear orders", "method": {"name": "r²SCAN", "program": "dft", "known_error": "On metals of V to Ni other than oxides and halides in our tests, it told rightly whether a magnet has a net moment or is an antiferromagnet in 82 of 96, made strong magnets' net moments 14% too large on average, and gave moments to 13 of 22 that have no magnetic order. Its competing phases and elements may have used any of our builds. Put on one zero, their energies agreed within 0.13 meV per atom in nine of ten, but about one magnetic run in fifty ended in another state."}, "notes": ["The moments are spins alone, and a site's is that within a sphere whose radius is about 0.4 of its atom's shortest bond.", "The values with spin–orbit coupling rest on a further run, with no atom moved and the spins started along c. All the others leave it out.", "Moments that are too large can reverse the polarisation's sign, as they do in iron.", "r²SCAN puts the magnetic metals Cr, Fe and Co too low in energy beside many of their compounds, so one that has been made can seem unstable, most of all where that element is among its competing phases.", "In our tests r²SCAN made most magnetic metals' net moments too large, a few by over half. A weak moment can be several times too large, and even a large one may not be real."], "caution": "Some of these results are doubtful; see the notes after them.", "values": {"magnetic_order": "ferromagnetic", "kind_of_order_is_decided_in_this_method": false, "net_moment_μB_per_formula_unit": 2.79, "magnetisation_T": 0.64, "site_moments_μB": {"Ti": -0.45, "Co": 1.67, "Ir": 0.25}, "spin_polarisation_at_fermi_level_percent": -78, "with_spin_orbit": {"sizes_of_spin_moments_μB": {"Ti": 0.44, "Co": 1.66, "Ir": 0.24}, "net_spin_moment_μB_per_formula_unit": 2.78}, "without_it_on_the_same_k_points": {"sizes_of_spin_moments_μB": {"Ti": 0.45, "Co": 1.68, "Ir": 0.25}, "net_spin_moment_μB_per_formula_unit": 2.8}, "list_of_orders": [{"order": "parallel spins", "energy_meV_per_magnetic_atom": 0}, {"order": "spins opposed in none of the Co–Co pairs at 2.58 Å and all at 3.83 Å", "energy_meV_per_magnetic_atom": 39}, {"order": "spins opposed in none of the Co–Co pairs at 2.58 Å and half at 3.83 Å", "energy_meV_per_magnetic_atom": 49}, {"order": "spins opposed in all of the Co–Co pairs at 2.58 Å and all at 3.83 Å", "energy_meV_per_magnetic_atom": 70}]}, "structure": {"cell": {"a": 3.651, "c": 3.833}, "sites": [["Ti", "1a", 0, 0, 0], ["Co", "2e", 0, 0.5, 0.5], ["Ir", "1c", 0.5, 0.5, 0]], "relaxed_in": "r²SCAN", "starting_structure": "a calculated one from the Open Quantum Materials Database"}, "ground_state": {"method": "r²SCAN", "program": "dft", "energy_above_hull_meV_per_atom": 77}, "notes_on_the_results": {"notes": ["By their coarse meshes of k-points, the list's energies can be several meV off.", "The polarisation is averaged over about 0.1 eV, and is negative since it favours the minority spin.", "The magnetic order is undecided, since the lowest states are too close to rank with confidence. One of them has opposed spins and no net moment, and the values are for another. The opposed moments on Ti are too small to count in the order's name, and over 0.5 μB they would make it ferrimagnetic.", "This is the lowest state found from 12 collinear starts. The list's distances and energies, per Co, are from rougher runs with fewer k-points, on the structure relaxed from parallel spins. With the two compared states relaxed and with the full k-points, the best other state (spins opposed in all of the pairs at 2.58 Å and all at 3.83 Å) lies 3.2 meV per Co higher. The list leaves out further states, from +94 up.", "The best other state, which lay at +70 meV per Co in the rougher runs, has relaxed into a structure that differs from the ground state's by a strain of up to 5.6%. A start with parallel spins that is relaxed from there reaches no clearly lower form."]}}